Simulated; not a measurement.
{"formula": "Li6CuF8", "space_group": "I4/mmm", "property": "magnetic ground state among collinear orders", "method": {"name": "r²SCAN", "program": "dft", "known_error": "On insulators without a U in our tests, it told rightly whether a magnet has a net moment or is an antiferromagnet in 124 of 135, missed measured ordered moments by 0.4 μB on average, and gave an order to 9 of 22 that really have none. Its competing phases and elements may have used any of our builds. Put on one zero, their energies agreed within 0.13 meV per atom in nine of ten, but about one magnetic run in fifty ended in another state."}, "notes": ["The moments are spins alone, and a site's is that within a sphere whose radius is about 0.4 of its atom's shortest bond.", "A label such as F3 counts that element's sites, in the structure's order."], "caution": "Some of these results are doubtful; see the notes after them.", "values": {"magnetic_order": "ferromagnetic", "kind_of_order_is_decided_in_this_method": false, "net_moment_μB_per_formula_unit": 1.0, "magnetisation_T": 0.086, "site_moments_μB": {"Cu": 0.77, "F3": 0.06}, "list_of_orders_from_another_structure_or_filling": [{"order": "spins opposed in 2/3 of the Cu–Cu pairs at 5.75 Å", "energy_meV_per_magnetic_atom": -49}, {"order": "parallel spins", "energy_meV_per_magnetic_atom": 0}, {"order": "spins opposed in half of the Cu–Cu pairs at 5.75 Å", "energy_meV_per_magnetic_atom": 13.0}, {"order": "no moments", "energy_meV_per_magnetic_atom": 396}]}, "structure": {"cell": {"a": 5.67, "c": 8.414}, "sites": [["Li", "4c", 0, 0.5, 0], ["Li", "8f", 0.25, 0.25, 0.25], ["Cu", "2a", 0, 0, 0], ["F", "4d", 0, 0.5, 0.25], ["F", "4e", 0, 0, 0.2539], ["F", "8h", 0.2384, 0.2384, 0]], "relaxed_in": "r²SCAN", "starting_structure": "a calculated one from the Materials Project"}, "ground_state": {"method": "r²SCAN", "program": "dft", "energy_above_hull_meV_per_atom": 43}, "notes_on_the_results": {"notes": ["By their coarse meshes of k-points, the list's energies can be several meV off.", "The crystal's relaxation began in space group Fm-3m with 15 atoms in the primitive cell, and didn't keep that symmetry.", "The magnetic order is undecided, since the lowest states are too close to rank with confidence. One of them has opposed spins and no net moment, and the values are for another.", "This is the lowest state found from eight collinear starts. The list's distances and energies, per Cu, are from rougher runs with fewer k-points, on the structure to which parallel spins first relaxed. With the two compared states relaxed and with the full k-points, the best other state lies 0.8 meV per Cu higher. The gap depends on the order: in r²SCAN and on the same k-points, another state, with opposed spins and no net moment, has a gap that is 0.07 eV wider. In the list, the states at 0, +13.0 and +396 are metals.", "Parallel spins gain 231 meV per Cu on leaving the crystal's symmetry, under which the electrons share a degenerate level's orbitals equally. That comes from filling some of those orbitals rather than others, together with the distortion, and mostly from the filling if the atoms hardly move.", "The list is from before parallel spins gained 231 meV per Cu, so its differences hold much of that gain, and aren't couplings of the spins.", "Without a U, the gap in r²SCAN of a compound with moments on an open d shell can be several times too narrow."]}}